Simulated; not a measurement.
{"formula": "Ba2S3", "space_group": "Cm", "property": "refractive index and optical absorption", "method": {"name": "r²SCAN+rVV10 by independent particles, moved to HSE06's gap, without excitons, local fields, phonons or spin–orbit coupling", "program": "dft", "known_error": "In our tests on 54 crystals with direct gaps over 1.2 eV, it missed the refractive index measured below the gap by 3% on average, while Abbe numbers were about a quarter too high, and absorption near the edge was often only half the measured."}, "notes": ["Local fields, which are strong in a molecule or a molecular ion, would lower the index most along its bonds, and can halve the birefringence.", "The onsets share the error of HSE06's gap. In our tests on 150 semiconductors to which it gave 1 to 4 eV, HSE06 missed the measured gap by 0.3 eV on average, and was up to about 1 eV too narrow in ionic ones.", "Coordinates of k are in the reciprocal axes of the conventional cell.", "The remaining notes are on the crystal's structure and ground state.", "The gap in r²SCAN+rVV10 is typically 20 to 30% too narrow, by our tests."], "caution": "The crystal's structure or ground state is in some doubt; see the notes after the results.", "values": {"refractive_index_at_long_wavelengths": 2.18, "electronic_permittivity": 4.74, "refractive_index_at_589_nm": 2.3, "refractive_index_at_589_nm_by_polarisation": {"along b": 2.16, "at 28° from c": 2.17, "at 36° from a": 2.54}, "birefringence_at_long_wavelengths": 0.277, "birefringence_at_589_nm": 0.382, "abbe_number": 12, "onset_of_direct_absorption_at_1_per_μm_eV": 3.09, "onset_above_band_gap_eV": 0.18, "onset_of_direct_absorption_at_10_per_μm_eV": 3.35, "direct_absorption_at_589_nm_per_μm": 0, "efficiency_of_an_ideal_solar_cell_0.5_μm_thick_by_direct_absorption_percent": 3.7}, "structure": {"cell": {"a": 8.028, "b": 6.013, "c": 6.46, "beta": 98.42}, "sites": [["Ba", "2a", 0, 0, 0], ["Ba", "2a", 0.3862, 0, 0.475], ["S", "2a", 0.0028, 0, 0.5165], ["S", "2a", 0.3953, 0, 0.9637], ["S", "2a", 0.6362, 0, 0.1497]], "relaxed_in": "r²SCAN+rVV10", "starting_structure": "a calculated one from the Alexandria database"}, "ground_state": {"method": "r²SCAN+rVV10", "program": "dft", "energy_above_hull_meV_per_atom": 86, "magnetic_order": "none"}, "notes_on_the_results": {"notes": ["Every transition is moved up by 0.74 eV, which makes the least direct gap 2.99 eV, as in HSE06. The band gap in HSE06 is 2.92 eV, and without phonons nothing is absorbed between the two.", "The transition across r²SCAN+rVV10's least direct gap, at the zone-boundary point k = (0.5, 0.5, 0), is weak: its Kane energy 2|p|²/m is 0.13 eV, as a mean over polarisations. The first transition at that point whose mean Kane energy is 1 eV or more lies 0.32 eV higher.", "Some polarisation reaches 1 per μm at 3.04 eV, and at 3.38 eV all of them do, a spread of 0.34 eV. The first polarisation lies at 41° from c and the last along b, 90° apart.", "Up to 10 eV, the mean ε₂, smoothed by 0.1 eV, has peaks of 3.9 at 4.3 eV and 7.2 at 7.9 eV.", "Sunlight (AM1.5G) offers 2.3 mA/cm² above the band gap of 2.92 eV, of which a film 500 nm thick on a mirror, with no reflection at its front, absorbs 1.5 by direct transitions. With only the radiative loss of a perfect absorber with that gap, a film's efficiency would be 3.7%.", "The remaining notes are on the crystal's structure and ground state.", "Another structure of this formula, one from the Materials Project in space group I4_1md, lies 46 meV per atom below the crystal."]}, "run_times": {"this_property": ["HSE06 single point with band energies (5 atoms, 75 k-points, bands at 8 k-points): 13 s on 16 vCPUs (AMD EPYC).", "r²SCAN+rVV10 single point with independent-particle optics (5 atoms, 128 k-points, 64-point k-mesh for the optics, 57 bands, k·p interpolation between the k-points): 30 s on 4 vCPUs (AMD EPYC).", "r²SCAN+rVV10 single point with independent-particle optics (5 atoms, 128 k-points, 1 k-point for the optics, 21 empty bands): 22 s on 4 vCPUs (AMD EPYC).", "Together these used 6.9 vCPU-minutes."]}}